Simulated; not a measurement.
{"material": "amorphous SiO₂/largely crystalline HfO₂ with an oxide layer of 50% Ba and 50% Ga", "family": "dipole layers between amorphous silica and largely crystalline hafnia", "design": {"dopant": "Ga", "codopant": "Ba", "share": 50}, "added_cations_1e14_per_cm2": {"Ba": 3.63, "Ga": 3.63}, "method": "Learned potentials made this structure. NEP89 quenched the two films, and PET-MAD relaxed them, and then, with every mass set to 25 u, melted the middle of the stack at 5000 K, held it at 3200 K for 4.5 ps, cooled it to 1400 K in 9 ps and then to 100 K, and relaxed it. r²SCAN at 500 eV (PAW, Γ point, dipole correction) then relaxed it for up to 12 steps, towards 0.12 eV/Å. Atoms tagged 0 stayed where the potentials put them, and those tagged 2 moved as one body. The undoped stacks' and crystalline oxides' values were calculated beforehand in the DFT code, with the same PAW files. A threshold shift is the vacuum step of a blank, which is the same stack with a layer of HfO₂, less this stack's.", "check_against_measurements": "This method missed its check: for six elements, differences between mean shifts were 0.32 V off, where 0.25 was allowed and predicting no change gives 0.44. That supports a large change's direction, and not its size. The other quantities are unchecked. No measured shift was compared for Ba. No measured shift was compared for Ga.", "limits": "There is no silicon channel, gate metal or fixed charge, and the layer was put at the interface by hand. The potentials have no explicit long-range electrostatics. PET-MAD's energies favour large dipoles more than r²SCAN's do, so it probably exaggerates differences between layers. The slab's free faces can set its gap. The melt's height is fixed by an assumed volume for each oxide, which the added thickness mostly repeats.", "note": "This is one small glass. Its step scatters from glass to glass by 0.6 to 1.2 V, depending on the layer, so only the mean of many is a prediction. A state's shares are as the DFT code divides it among the atoms, and another division would give other shares.", "zero_of_the_shifts": "The blank only adds HfO₂ to HfO₂, which should shift nothing, yet its vacuum step lies 0.26 ± 0.05 V from that of the stack with no layer, for an unknown cause. So the zero of these shifts is unsure by about that much, and those from the blank were mostly more negative than the measured ones.", "threshold_shift_of_all_cells_V": {"mean": -0.695, "standard_error": 0.082, "cells": 128, "mean_from_the_stack_with_no_layer": -0.43}, "r2SCAN": {"vacuum_step_hafnia_less_silica_eV": -0.668, "slab_gap_eV": 4.264, "highest_filled_state_shares": {"O": 0.95, "Si": 0.0, "Hf": 0.02, "Ga": 0.02, "Ba": 0.01}, "lowest_empty_state_shares": {"O": 0.56, "Si": 0.05, "Hf": 0.3, "Ga": 0.06, "Ba": 0.04}, "threshold_shift_V": -0.957, "largest_force_left_eV_per_angstrom": 0.029, "dopants": {"Ba": {"effective_coordination_number": 5.49, "oxygen_bond_angstrom": 2.73, "share_of_its_oxygens_on_Si": 0.61, "share_of_its_oxygens_on_Hf": 0.39}, "Ga": {"effective_coordination_number": 4.11, "oxygen_bond_angstrom": 1.865, "share_of_its_oxygens_on_Si": 0.12, "share_of_its_oxygens_on_Hf": 0.88}}, "Si_O_Si_bridges": 45, "oxygens_on_one_Si": 7, "O_O_bonds": 0}, "structure_from_the_learned_potentials": {"cell_angstrom": [10.5, 10.5, 29.0], "elements": "O Si O O O O O O O O O O O Si Si Si O O Si Si O O O O Si Si O Si Si O Si O Si O O O O Si O Si Si O O O Si O O O O O Si O O O O O O O Si O Si O Si O O Si Si Si Si O O O O Hf O O O Hf O O O Hf O O Hf O O Hf Hf O O Hf O O O O Hf O O O O Hf Hf O Hf O Hf Hf O Hf O O O Hf O O Hf O O Hf O O O Hf Hf O Hf O O O O Hf Hf O O Hf O O O O O Hf O O Ga Ba O Ba O O O O Ga Ga Ga O O Ba O O O Ba", "tags": "100110001110111100110010000011100110110001111101011010011110000111001100121121222111221122211111122121222221211212221121221121112212211221112221111111111111111111", "positions_angstrom": [[10.256, 1.165, 12.802], [8.002, 7.991, 6.015], [7.133, 3.147, 7.386], [7.852, 6.612, 9.481], [1.479, 6.375, 10.611], [8.863, 3.274, 5.478], [6.727, 7.056, 5.628], [1.797, 2.548, 8.465], [8.768, 9.537, 12.464], [5.115, 4.708, 12.686], [8.609, 0.748, 14.641], [3.029, 1.208, 6.551], [5.992, 10.4, 10.1], [8.714, 0.591, 13.041], [10.332, 4.796, 14.302], [3.211, 8.084, 13.885], [7.755, 9.486, 5.353], [6.931, 1.698, 5.129], [4.873, 4.319, 11.141], [3.671, 10.478, 12.048], [6.109, 5.636, 7.761], [7.339, 0.576, 7.489], [0.677, 4.28, 9.627], [2.779, 5.827, 8.367], [5.842, 5.8, 6.174], [6.678, 1.872, 8.256], [9.803, 2.257, 7.934], [6.895, 0.259, 5.931], [4.851, 9.376, 9.564], [2.694, 7.255, 12.572], [1.252, 6.653, 12.18], [10.271, 7.116, 8.146], [10.006, 3.238, 6.615], [0.684, 9.802, 11.256], [5.296, 2.781, 10.97], [5.298, 10.439, 5.933], [5.759, 5.42, 10.327], [6.216, 1.34, 11.034], [10.113, 4.796, 7.061], [2.876, 5.554, 6.767], [8.895, 7.682, 8.804], [7.19, 1.968, 9.769], [7.508, 1.344, 12.221], [3.392, 9.632, 13.394], [9.89, 8.873, 11.471], [2.385, 1.089, 11.972], [8.03, 8.326, 7.6], [3.282, 4.451, 10.624], [1.516, 6.285, 6.182], [3.462, 7.416, 16.811], [0.809, 0.872, 11.599], [4.183, 9.732, 8.098], [5.051, 0.773, 12.225], [0.881, 2.665, 5.966], [4.234, 6.1, 6.043], [9.244, 8.67, 10.017], [1.92, 8.002, 14.84], [3.688, 9.512, 10.723], [2.086, 5.172, 9.736], [3.01, 3.944, 6.573], [10.464, 6.344, 6.722], [6.355, 4.455, 5.359], [4.367, 0.51, 7.136], [8.85, 4.805, 13.685], [0.236, 1.775, 10.404], [6.25, 6.424, 9.171], [2.219, 2.569, 6.885], [7.271, 3.165, 5.773], [0.372, 2.736, 9.141], [5.466, 7.849, 9.403], [9.401, 7.14, 5.716], [5.075, 1.674, 8.039], [3.365, 10.27, 19.601], [8.935, 10.125, 23.443], [0.521, 0.07, 18.849], [0.08, 2.085, 20.271], [5.434, 8.661, 22.05], [8.976, 5.825, 19.814], [1.935, 0.884, 21.863], [1.936, 3.409, 22.051], [7.185, 0.918, 23.819], [7.346, 8.381, 18.386], [10.487, 7.414, 20.181], [5.81, 9.598, 19.017], [7.184, 7.543, 22.34], [3.683, 6.169, 23.811], [3.584, 4.832, 19.494], [3.365, 3.91, 17.497], [1.935, 10.126, 23.444], [3.686, 8.977, 23.871], [8.933, 0.878, 21.86], [5.172, 0.834, 19.799], [7.181, 1.837, 20.051], [8.075, 3.972, 16.76], [1.899, 7.836, 18.619], [7.17, 7.183, 20.209], [5.033, 6.4, 16.103], [3.685, 0.919, 23.814], [1.935, 8.659, 22.052], [3.795, 10.044, 16.929], [5.436, 6.135, 21.858], [1.876, 5.99, 19.631], [3.685, 2.294, 22.344], [8.935, 3.404, 22.055], [5.435, 4.878, 23.44], [7.182, 3.728, 23.87], [3.683, 7.545, 22.341], [6.965, 3.2, 18.192], [7.184, 8.977, 23.866], [3.899, 8.662, 18.392], [3.394, 2.37, 15.929], [0.186, 3.726, 23.87], [7.278, 4.589, 19.63], [5.436, 10.127, 23.443], [8.936, 8.656, 22.052], [0.182, 6.167, 23.82], [9.069, 0.9, 19.617], [5.599, 7.195, 18.048], [8.938, 6.128, 21.859], [1.935, 1.292, 19.711], [1.929, 6.133, 21.861], [3.685, 3.728, 23.869], [0.182, 4.902, 19.705], [1.395, 7.124, 16.544], [0.184, 7.539, 22.345], [8.573, 6.657, 17.975], [5.399, 5.867, 19.656], [2.074, 2.462, 18.151], [0.185, 8.975, 23.871], [7.184, 6.17, 23.811], [5.24, 1.999, 18.133], [1.934, 4.877, 23.443], [7.184, 2.291, 22.345], [8.79, 9.448, 19.311], [3.719, 2.168, 20.329], [0.185, 2.291, 22.344], [5.435, 3.411, 22.049], [3.903, 7.306, 20.154], [4.646, 7.462, 14.35], [3.856, 4.907, 15.706], [5.437, 0.885, 21.862], [8.935, 4.876, 23.443], [0.183, 0.916, 23.815], [8.381, 1.414, 17.729], [4.558, 1.098, 16.516], [6.887, 3.276, 14.253], [7.439, 9.18, 16.605], [0.818, 1.19, 16.163], [0.525, 3.438, 14.79], [10.365, 7.529, 12.226], [0.949, 5.395, 13.169], [0.048, 8.463, 17.002], [7.65, 0.409, 16.225], [0.151, 8.748, 18.82], [8.498, 5.725, 16.352], [10.247, 5.905, 15.587], [5.43, 4.616, 17.772], [6.987, 6.751, 12.933], [6.175, 1.348, 15.726], [6.963, 6.191, 15.419], [1.888, 5.349, 17.608], [2.906, 3.532, 13.684]]}, "structure_after_r2SCAN": {"cell_angstrom": [10.5, 10.5, 29.0], "elements": "O Si O O O O O O O O O O O Si Si Si O O Si Si O O O O Si Si O Si Si O Si O Si O O O O Si O Si Si O O O Si O O O O O Si O O O O O O O Si O Si O Si O O Si Si Si Si O O O O Hf O O O Hf O O O Hf O O Hf O O Hf Hf O O Hf O O O O Hf O O O O Hf Hf O Hf O Hf Hf O Hf O O O Hf O O Hf O O Hf O O O Hf Hf O Hf O O O O Hf Hf O O Hf O O O O O Hf O O Ga Ba O Ba O O O O Ga Ga Ga O O Ba O O O Ba", "tags": "100110001110111100110010000011100110110001111101011010011110000111001100121121222111221122211111122121222221211212221121221121112212211221112221111111111111111111", "positions_angstrom": [[10.091, 1.158, 12.811], [8.002, 7.991, 6.015], [7.133, 3.147, 7.386], [7.844, 6.613, 9.481], [1.35, 6.395, 10.547], [8.863, 3.274, 5.478], [6.727, 7.056, 5.628], [1.797, 2.548, 8.465], [8.584, 9.572, 12.407], [4.882, 4.776, 12.676], [8.314, 0.734, 14.605], [3.029, 1.208, 6.551], [5.936, 10.399, 10.118], [8.531, 0.606, 13.018], [9.921, 4.849, 14.124], [2.86, 8.181, 13.854], [7.755, 9.486, 5.353], [6.931, 1.698, 5.129], [4.759, 4.356, 11.132], [3.521, 10.511, 12.0], [6.109, 5.636, 7.761], [7.339, 0.576, 7.489], [0.632, 4.281, 9.596], [2.779, 5.827, 8.367], [5.842, 5.8, 6.174], [6.678, 1.872, 8.256], [9.803, 2.257, 7.934], [6.895, 0.259, 5.931], [4.81, 9.37, 9.575], [2.402, 7.331, 12.537], [1.007, 6.675, 12.098], [10.271, 7.116, 8.146], [10.006, 3.238, 6.615], [0.546, 9.815, 11.283], [5.235, 2.833, 10.979], [5.298, 10.439, 5.933], [5.693, 5.435, 10.328], [6.105, 1.364, 11.017], [10.113, 4.796, 7.061], [2.876, 5.554, 6.767], [8.895, 7.682, 8.804], [7.121, 1.98, 9.777], [7.358, 1.376, 12.198], [3.164, 9.704, 13.345], [9.719, 8.92, 11.43], [2.243, 1.123, 11.904], [8.03, 8.326, 7.6], [3.184, 4.462, 10.597], [1.516, 6.285, 6.182], [2.942, 7.355, 16.705], [0.658, 0.883, 11.604], [4.183, 9.732, 8.098], [4.901, 0.802, 12.176], [0.881, 2.665, 5.966], [4.234, 6.1, 6.043], [9.16, 8.77, 9.939], [1.51, 8.159, 14.732], [3.61, 9.51, 10.697], [2.016, 5.2, 9.709], [3.01, 3.944, 6.573], [10.464, 6.344, 6.722], [6.355, 4.455, 5.359], [4.367, 0.51, 7.136], [8.474, 4.906, 13.437], [0.134, 1.805, 10.406], [6.239, 6.424, 9.182], [2.219, 2.569, 6.885], [7.271, 3.165, 5.773], [0.359, 2.736, 9.135], [5.452, 7.853, 9.419], [9.401, 7.14, 5.716], [5.075, 1.674, 8.039], [2.763, 10.309, 19.37], [8.316, 10.14, 23.263], [-0.078, 0.09, 18.672], [-0.525, 2.105, 20.089], [4.816, 8.676, 21.87], [8.388, 5.837, 19.655], [1.316, 0.899, 21.683], [1.317, 3.425, 21.871], [6.567, 0.933, 23.639], [6.768, 8.406, 18.227], [9.902, 7.44, 19.995], [5.232, 9.608, 18.874], [6.566, 7.558, 22.16], [3.065, 6.184, 23.631], [2.992, 4.864, 19.3], [2.761, 3.934, 17.327], [1.317, 10.142, 23.264], [3.068, 8.992, 23.691], [8.314, 0.894, 21.68], [4.57, 0.854, 19.62], [6.577, 1.872, 19.884], [7.577, 3.995, 16.658], [1.312, 7.885, 18.42], [6.576, 7.207, 20.04], [4.535, 6.346, 16.008], [3.067, 0.934, 23.634], [1.317, 8.674, 21.872], [3.329, 10.027, 16.716], [4.817, 6.15, 21.678], [1.278, 6.034, 19.441], [3.066, 2.309, 22.164], [8.316, 3.42, 21.875], [4.817, 4.893, 23.26], [6.563, 3.744, 23.69], [3.065, 7.56, 22.161], [6.397, 3.213, 18.039], [6.565, 8.992, 23.686], [3.346, 8.68, 18.216], [2.875, 2.364, 15.77], [-0.432, 3.741, 23.69], [6.682, 4.616, 19.47], [4.817, 10.143, 23.263], [8.318, 8.671, 21.872], [-0.436, 6.182, 23.64], [8.474, 0.909, 19.464], [5.067, 7.193, 17.899], [8.32, 6.143, 21.679], [1.33, 1.322, 19.53], [1.311, 6.148, 21.681], [3.067, 3.743, 23.689], [-0.406, 4.931, 19.544], [0.872, 7.174, 16.359], [-0.434, 7.554, 22.165], [8.028, 6.698, 17.825], [4.814, 5.882, 19.503], [1.474, 2.491, 17.964], [-0.433, 8.991, 23.691], [6.566, 6.185, 23.631], [4.686, 1.994, 17.943], [1.316, 4.892, 23.263], [6.565, 2.306, 22.165], [8.215, 9.462, 19.143], [3.116, 2.189, 20.139], [-0.433, 2.306, 22.164], [4.816, 3.426, 21.869], [3.302, 7.325, 19.973], [4.261, 7.522, 14.339], [3.255, 4.941, 15.553], [4.819, 0.9, 21.682], [8.317, 4.891, 23.263], [-0.436, 0.931, 23.635], [7.785, 1.443, 17.593], [4.071, 1.102, 16.315], [6.588, 3.298, 14.097], [6.892, 9.21, 16.447], [0.341, 1.192, 15.978], [0.063, 3.474, 14.615], [10.118, 7.528, 12.109], [0.636, 5.433, 13.078], [-0.515, 8.48, 16.792], [7.153, 0.434, 16.082], [-0.443, 8.766, 18.616], [8.03, 5.736, 16.235], [9.766, 5.94, 15.417], [4.854, 4.618, 17.588], [6.654, 6.893, 12.923], [5.7, 1.38, 15.527], [6.484, 6.146, 15.307], [1.279, 5.381, 17.441], [2.537, 3.565, 13.55]]}, "run_times": ["melt and quench of 2 cells with the learned potential PET-MAD, 64 runs (162 atoms): 2,363 to 5,085 s each on 4 vCPUs (AMD EPYC, Intel Xeon).", "r²SCAN relaxation, 128 runs (162 atoms): 105 to 721 s each on 16 vCPUs (AMD EPYC, Intel Xeon).", "HSE06 single point, 4 runs (162 atoms): 420 to 1,134 s each on 16 vCPUs (AMD EPYC, Intel Xeon)."]}